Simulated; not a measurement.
{"material": "amorphous SiO₂/largely crystalline HfO₂ with an oxide layer of 75% C and 25% Ag", "family": "dipole layers between amorphous silica and largely crystalline hafnia", "design": {"dopant": "C", "codopant": "Ag", "share": 25}, "added_cations_1e14_per_cm2": {"Ag": 1.81, "C": 5.44}, "method": "Learned potentials made this structure. NEP89 quenched the two films, and PET-MAD relaxed them, and then, with every mass set to 25 u, melted the middle of the stack at 5000 K, held it at 3200 K for 4.5 ps, cooled it to 1400 K in 9 ps and then to 100 K, and relaxed it. r²SCAN at 500 eV (PAW, Γ point, dipole correction) then relaxed it for up to 12 steps, towards 0.12 eV/Å. Atoms tagged 0 stayed where the potentials put them, and those tagged 2 moved as one body. The undoped stacks' and crystalline oxides' values were calculated beforehand in the DFT code, with the same PAW files. A threshold shift is the vacuum step of a blank, which is the same stack with a layer of HfO₂, less this stack's. In trials with C alone, no chain of bonds joined the silica to the hafnia in 12 of 16 cells. The shift of such a cell is that of two separate faces with the oxide between them, and not of a bonded gate stack. About half of the carbon was free CO₂.", "check_against_measurements": "This method missed its check: for six elements, differences between mean shifts were 0.32 V off, where 0.25 was allowed and predicting no change gives 0.44. That supports a large change's direction, and not its size. The other quantities are unchecked. No measured shift was compared for Ag. No measured shift was compared for C.", "limits": "There is no silicon channel, gate metal or fixed charge, and the layer was put at the interface by hand. The potentials have no explicit long-range electrostatics. PET-MAD's energies favour large dipoles more than r²SCAN's do, so it probably exaggerates differences between layers. The slab's free faces can set its gap. The melt's height is fixed by an assumed volume for each oxide, which the added thickness mostly repeats.", "note": "This is one small glass. Its step scatters from glass to glass by 0.6 to 1.2 V, depending on the layer, so only the mean of many is a prediction. A state's shares are as the DFT code divides it among the atoms, and another division would give other shares.", "zero_of_the_shifts": "The blank only adds HfO₂ to HfO₂, which should shift nothing, yet its vacuum step lies 0.26 ± 0.05 V from that of the stack with no layer, for an unknown cause. So the zero of these shifts is unsure by about that much, and those from the blank were mostly more negative than the measured ones.", "threshold_shift_of_all_cells_V": {"mean": -0.97, "standard_error": 0.121, "cells": 117, "mean_from_the_stack_with_no_layer": -0.696}, "r2SCAN": {"vacuum_step_hafnia_less_silica_eV": 1.026, "slab_gap_eV": 1.857, "highest_filled_state_shares": {"O": 0.56, "Si": 0.0, "Hf": 0.04, "C": 0.0, "Ag": 0.39}, "lowest_empty_state_shares": {"O": 0.55, "Si": 0.18, "Hf": 0.0, "C": 0.03, "Ag": 0.23}, "threshold_shift_V": -2.526, "largest_force_left_eV_per_angstrom": 1.706, "dopants": {"Ag": {"effective_coordination_number": 4.19, "oxygen_bond_angstrom": 2.449, "share_of_its_oxygens_on_Si": 0.3, "share_of_its_oxygens_on_Hf": 0.6}, "C": {"effective_coordination_number": 2.15, "oxygen_bond_angstrom": 1.189, "share_of_its_oxygens_on_Si": 0.0, "share_of_its_oxygens_on_Hf": 0.31}}, "Si_O_Si_bridges": 46, "oxygens_on_one_Si": 3, "O_O_bonds": 0}, "structure_from_the_learned_potentials": {"cell_angstrom": [10.5, 10.5, 30.0], "elements": "O Si O O O O Si O O O Si O O O Si O O Si O Si O Si O O O Si O Si Si O Si Si O O O O Si O O O O O Si O O O O O Si Si Si Si O O O O O O O O Si O O Si Si Si O O Si O Si O O Hf O Hf Hf Hf Hf O Hf O Hf Hf O O Hf O Hf O Hf O Hf O O Hf O O O Hf O Hf O O O O O O O O O O Hf O O O O O O O O O O O Hf Hf Hf O Hf O O Hf O O O O Hf O Hf O Hf O O O O O C C O O O C Ag O O O C Ag C O O O C O O", "tags": "010100001001101001000101011101000010001111011110110101011011111010010011112211221221121212112222111112212221122121222111122212211112121112222121111111111111111111111", "positions_angstrom": [[2.121, 7.28, 5.29], [5.804, 8.169, 9.943], [10.264, 1.556, 8.025], [8.6, 10.399, 11.945], [2.691, 8.242, 7.779], [8.355, 8.876, 6.844], [4.831, 10.38, 6.173], [0.05, 10.174, 6.064], [8.971, 2.064, 10.58], [6.27, 8.581, 8.412], [0.687, 0.964, 6.801], [2.619, 9.403, 11.863], [1.268, 2.65, 10.165], [10.127, 7.461, 5.661], [2.826, 8.062, 10.981], [0.096, 8.623, 8.077], [5.405, 4.219, 6.44], [5.33, 5.308, 10.249], [1.073, 3.748, 7.63], [0.381, 2.865, 8.784], [3.674, 9.359, 5.595], [9.046, 3.248, 11.761], [3.021, 3.514, 5.766], [4.194, 8.25, 10.155], [0.8, 4.905, 5.306], [5.86, 1.192, 14.408], [5.381, 2.435, 13.342], [6.886, 10.499, 11.868], [0.868, 6.426, 5.873], [5.984, 4.013, 11.006], [1.425, 3.586, 6.054], [3.498, 0.993, 8.396], [4.831, 1.484, 5.699], [4.603, 10.494, 7.766], [6.537, 9.246, 10.926], [6.742, 6.724, 6.682], [9.913, 8.779, 6.614], [4.023, 2.496, 7.998], [3.165, 0.618, 9.925], [1.978, 4.161, 12.341], [1.148, 5.399, 10.25], [4.732, 0.787, 15.471], [6.857, 8.356, 6.926], [3.759, 5.074, 10.584], [2.644, 6.812, 12.016], [6.401, 1.392, 11.178], [9.527, 4.731, 11.549], [1.055, 6.288, 7.492], [2.362, 5.38, 11.296], [6.269, 2.788, 12.041], [1.317, 7.613, 8.382], [10.01, 5.299, 10.041], [0.813, 2.128, 5.651], [9.311, 6.581, 9.536], [2.126, 0.716, 7.544], [4.669, 8.406, 17.802], [6.313, 10.46, 13.354], [6.137, 9.443, 5.93], [0.563, 0.145, 10.906], [1.584, 7.882, 9.963], [2.215, 0.285, 11.178], [9.728, 3.957, 9.165], [10.193, 1.561, 15.934], [5.452, 5.758, 7.053], [9.737, 0.894, 11.392], [3.242, 7.932, 6.262], [4.287, 6.706, 6.446], [6.105, 6.7, 10.647], [4.372, 2.923, 6.455], [5.309, 5.519, 8.66], [1.447, 2.758, 11.795], [7.763, 3.091, 12.665], [7.714, 2.762, 20.76], [3.982, 9.36, 19.358], [2.588, 3.383, 22.689], [4.339, 4.797, 23.175], [2.727, 6.365, 20.198], [8.774, 6.805, 19.457], [4.338, 10.044, 23.188], [6.093, 5.909, 22.895], [6.107, 1.538, 20.573], [9.587, 3.379, 22.693], [0.838, 4.795, 23.175], [6.401, 7.549, 17.453], [8.128, 6.283, 17.759], [2.588, 0.657, 22.892], [7.966, 10.03, 19.024], [4.337, 8.67, 24.66], [9.507, 1.848, 20.86], [7.834, 3.422, 24.648], [6.058, 1.145, 17.123], [5.816, 5.849, 18.937], [9.589, 2.128, 24.277], [2.588, 8.631, 22.705], [4.335, 3.425, 24.646], [0.84, 10.043, 23.188], [9.998, 7.55, 12.918], [2.211, 2.284, 14.839], [9.57, 8.632, 19.088], [2.743, 1.492, 20.872], [1.184, 4.895, 20.965], [7.84, 4.795, 23.178], [0.838, 6.229, 24.706], [5.563, 0.188, 19.018], [4.339, 0.986, 24.705], [6.086, 3.385, 22.691], [6.086, 8.632, 22.705], [9.909, 4.016, 19.835], [3.576, 3.989, 15.593], [0.839, 0.985, 24.707], [0.841, 3.424, 24.646], [7.458, 1.525, 18.546], [2.589, 7.376, 24.284], [7.042, 8.069, 19.548], [7.844, 6.229, 24.709], [9.588, 0.652, 22.897], [6.091, 0.657, 22.895], [4.334, 5.339, 21.116], [4.274, 7.753, 20.53], [2.545, 0.382, 19.123], [3.029, 5.409, 18.565], [9.59, 5.907, 22.891], [9.587, 8.628, 22.704], [4.338, 6.23, 24.704], [5.91, 6.606, 20.816], [7.837, 10.042, 23.19], [6.089, 2.133, 24.276], [0.898, 10.165, 21.168], [0.791, 9.746, 19.332], [7.819, 5.855, 20.974], [7.084, 1.573, 15.382], [2.589, 2.134, 24.274], [4.285, 10.468, 21.157], [2.587, 5.909, 22.89], [4.378, 2.504, 20.447], [7.182, 9.522, 17.231], [4.707, 4.851, 17.634], [7.839, 0.984, 24.71], [9.59, 7.375, 24.284], [0.839, 8.67, 24.66], [6.09, 7.378, 24.286], [2.1, 8.19, 19.372], [7.834, 8.669, 24.662], [5.342, 2.972, 17.539], [2.372, 1.52, 12.212], [1.572, 6.306, 15.306], [10.432, 8.442, 13.537], [0.19, 0.65, 16.43], [0.941, 2.245, 20.861], [10.469, 4.722, 14.747], [7.773, 0.113, 21.013], [7.219, 6.633, 14.474], [7.598, 3.946, 18.689], [0.687, 10.218, 16.925], [7.069, 5.752, 13.751], [5.468, 6.096, 16.369], [2.923, 3.107, 15.217], [9.098, 8.524, 10.344], [0.249, 4.906, 20.053], [9.762, 0.685, 19.204], [7.421, 7.562, 15.156], [10.394, 2.292, 12.413], [0.761, 5.517, 15.038], [0.25, 6.035, 19.396], [0.348, 9.339, 14.125]]}, "structure_after_r2SCAN": {"cell_angstrom": [10.5, 10.5, 30.0], "elements": "O Si O O O O Si O O O Si O O O Si O O Si O Si O Si O O O Si O Si Si O Si Si O O O O Si O O O O O Si O O O O O Si Si Si Si O O O O O O O O Si O O Si Si Si O O Si O Si O O Hf O Hf Hf Hf Hf O Hf O Hf Hf O O Hf O Hf O Hf O Hf O O Hf O O O Hf O Hf O O O O O O O O O O Hf O O O O O O O O O O O Hf Hf Hf O Hf O O Hf O O O O Hf O Hf O Hf O O O O O C C O O O C Ag O O O C Ag C O O O C O O", "tags": "010100001001101001000101011101000010001111011110110101011011111010010011112211221221121212112222111112212221122121222111122212211112121112222121111111111111111111111", "positions_angstrom": [[2.121, 7.28, 5.29], [5.838, 8.167, 9.947], [10.264, 1.556, 8.025], [8.606, 10.407, 11.986], [2.691, 8.242, 7.779], [8.355, 8.876, 6.844], [4.831, 10.38, 6.173], [0.05, 10.174, 6.064], [9.062, 2.046, 10.586], [6.27, 8.581, 8.412], [0.687, 0.964, 6.801], [2.656, 9.373, 11.862], [1.27, 2.635, 10.164], [10.127, 7.461, 5.661], [2.848, 8.029, 10.989], [0.096, 8.623, 8.077], [5.405, 4.219, 6.44], [5.421, 5.312, 10.243], [1.073, 3.748, 7.63], [0.381, 2.865, 8.784], [3.674, 9.359, 5.595], [9.11, 3.23, 11.77], [3.021, 3.514, 5.766], [4.233, 8.205, 10.178], [0.8, 4.905, 5.306], [5.787, 1.311, 14.24], [5.292, 2.48, 13.08], [6.892, 10.519, 11.828], [0.868, 6.426, 5.873], [6.152, 3.987, 10.802], [1.425, 3.586, 6.054], [3.498, 0.993, 8.396], [4.831, 1.484, 5.699], [4.603, 10.494, 7.766], [6.619, 9.233, 10.892], [6.742, 6.724, 6.682], [9.913, 8.779, 6.614], [4.023, 2.496, 7.998], [3.171, 0.595, 9.916], [2.032, 4.121, 12.327], [1.281, 5.336, 10.211], [4.779, 1.005, 15.423], [6.857, 8.356, 6.926], [3.886, 5.055, 10.678], [2.656, 6.785, 12.018], [6.529, 1.4, 11.053], [9.68, 4.686, 11.566], [1.055, 6.288, 7.492], [2.45, 5.34, 11.317], [6.323, 2.802, 11.901], [1.317, 7.613, 8.382], [10.14, 5.274, 10.068], [0.813, 2.128, 5.651], [9.511, 6.625, 9.619], [2.126, 0.716, 7.544], [4.902, 8.905, 17.586], [6.155, 10.498, 13.227], [6.137, 9.443, 5.93], [0.582, 0.108, 10.926], [1.62, 7.866, 9.955], [2.234, 0.248, 11.184], [9.751, 3.982, 9.157], [10.15, 1.941, 15.528], [5.452, 5.758, 7.053], [9.775, 0.867, 11.44], [3.242, 7.932, 6.262], [4.287, 6.706, 6.446], [6.215, 6.701, 10.602], [4.372, 2.923, 6.455], [5.309, 5.519, 8.66], [1.476, 2.723, 11.805], [7.777, 3.163, 12.592], [7.823, 3.028, 20.254], [4.224, 9.777, 19.171], [2.812, 3.739, 22.517], [4.563, 5.154, 23.003], [2.963, 6.789, 20.103], [8.968, 7.229, 19.287], [4.562, 10.401, 23.017], [6.317, 6.266, 22.723], [6.2, 1.901, 20.66], [9.811, 3.736, 22.521], [1.062, 5.151, 23.003], [6.603, 7.927, 17.295], [8.362, 6.696, 17.564], [2.812, 1.014, 22.721], [8.207, 10.5, 18.803], [4.561, 9.027, 24.488], [9.67, 2.28, 20.721], [8.059, 3.778, 24.476], [6.346, 1.524, 16.908], [6.03, 6.255, 18.771], [9.813, 2.485, 24.105], [2.812, 8.988, 22.533], [4.559, 3.782, 24.474], [1.064, 10.399, 23.017], [10.087, 7.742, 13.34], [2.259, 2.55, 14.845], [9.787, 9.052, 18.968], [2.87, 1.852, 20.713], [1.357, 5.342, 20.816], [8.065, 5.151, 23.007], [1.062, 6.586, 24.534], [6.009, 0.737, 18.894], [4.563, 1.342, 24.534], [6.31, 3.741, 22.519], [6.31, 8.989, 22.534], [10.089, 4.437, 19.694], [3.349, 4.326, 15.874], [1.063, 1.341, 24.535], [1.065, 3.78, 24.474], [8.118, 1.695, 17.631], [2.813, 7.732, 24.112], [7.24, 8.444, 19.367], [8.068, 6.585, 24.537], [9.812, 1.008, 22.726], [6.315, 1.014, 22.723], [4.566, 5.748, 20.96], [4.528, 8.168, 20.332], [2.781, 0.785, 18.906], [3.235, 5.821, 18.477], [9.814, 6.264, 22.719], [9.811, 8.985, 22.532], [4.563, 6.587, 24.532], [6.151, 7.01, 20.666], [8.061, 10.399, 23.019], [6.313, 2.489, 24.104], [1.243, 10.545, 20.98], [1.018, 10.16, 19.145], [8.044, 6.247, 20.802], [7.122, 1.798, 14.971], [2.814, 2.49, 24.103], [4.53, 10.851, 20.978], [2.811, 6.266, 22.718], [4.519, 2.878, 20.313], [7.439, 9.743, 17.046], [4.907, 5.176, 17.596], [8.063, 1.34, 24.538], [9.814, 7.732, 24.112], [1.063, 9.027, 24.488], [6.314, 7.734, 24.114], [2.366, 8.619, 19.212], [8.058, 9.026, 24.49], [5.673, 3.349, 17.36], [2.393, 1.482, 12.207], [0.481, 7.239, 16.088], [10.465, 8.789, 13.698], [0.079, 1.087, 16.177], [1.122, 2.662, 20.673], [9.866, 5.275, 15.551], [8.015, 0.519, 20.864], [6.449, 6.714, 14.612], [8.03, 4.174, 18.144], [0.583, 10.704, 16.776], [6.105, 5.908, 13.838], [5.548, 6.377, 16.205], [2.823, 3.414, 15.366], [8.941, 8.103, 11.032], [0.429, 5.337, 19.897], [10.007, 1.105, 19.156], [7.105, 7.695, 14.935], [10.431, 2.257, 12.444], [-0.106, 6.264, 15.859], [0.433, 6.438, 19.206], [0.333, 9.861, 13.979]]}, "run_times": ["melt and quench of 2 cells with the learned potential PET-MAD, 64 runs (165 atoms): 2,186 to 5,695 s each on 4 vCPUs (AMD EPYC, Intel Xeon).", "r²SCAN relaxation, 126 runs (165 atoms): 220 to 1,682 s each on 16 vCPUs (AMD EPYC, Intel Xeon).", "HSE06 single point, 4 runs (165 atoms): 579 to 944 s each on 16 vCPUs (AMD EPYC, Intel Xeon)."]}